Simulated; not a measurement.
{"fragment": "SiI3CH3", "formula": "SiCH3I3", "face": "C49-TiSi₂(021)", "about": "Part of a network of reactions for the thermal atomic layer deposition of TiSi2 on itself. The slab was cut from the crystal at rev-vdW-DF2's lattice (a = 3.537, b = 13.585, c = 3.572 Å), and is 8.6 Å thick, with its lowest 56% of atoms held and Si outermost. In rev-vdW-DF2 it had the lowest surface energy, by only 0.1%, of 34 endings of 9 low-index faces that aren't polar, each in its smallest cell, at chemical potentials midway between those of the film's equilibria with its two neighbouring solids. In rev-vdW-DF2's tests of this slab with Cl, CO and an adatom, a finer k-mesh than the energies' moved an energy of adsorption by up to 0.010 eV (0.7%), a wider cell (where the site was the same) by 0.01 eV (0.8%), and more held layers by 0.04 eV (3.3%), where the percentages are of those energies' mean size. By rev-vdW-DF2's static energies this ending would take up more Si even at the film's Si-poor limit, so a lone fragment here binds to a face that would probably be partly covered. The solid TiSi2 of a cycle's reactions is the usual form, against which this one's static energy is -0.015 eV an atom in rev-vdW-DF2. The film is taken to be this form of the crystal, though it may grow in another, or be amorphous.", "method": "Plane-wave PAW DFT. rev-vdW-DF2 made the structures and vibrations, from starts that learned potentials proposed, and r²SCAN+rVV10, optB88-vdW and RPBE are single points on those structures. optB88-vdW is close kin to rev-vdW-DF2, so their agreement shows little, and RPBE has no dispersion, so it binds large fragments too weakly. A star marks what is adsorbed. Each fragment is alone in its cell on a clean face, where a film that grows is crowded and rough. Energies are electronic, with no zero-point energy unless they say so. The slab is Ti30Si60, with its lowest 50 atoms held, in a cell of 1.36 nm² by 27.5 Å, with a dipole correction. Its k-mesh is 2×2 shifted for structures and 3×3 for energies, which are extrapolated from a Gaussian smearing of 0.2 eV. Each energy had a search for lower electronic states. rev-vdW-DF2's also tested for a magnet, and the other methods have spin only where it found one. Free molecules and solids were relaxed in rev-vdW-DF2 too, in cells and meshes of their own, and each method has one cutoff for them and the slab. Atoms count as bonded within 1.22 times the sum of their covalent radii plus 0.1 Å, and hollows of different stacking aren't told apart. Wavenumbers are with the slab held still, so by the reduced mass the stretch of a bond to one of its atoms is too low, by up to about half where that atom is much the lighter.", "search": "The learned potential PET-MAD relaxed 112 starts, which were made by bringing the free molecule down onto the face, so a form that lies behind a barrier isn't among them. It then tried 96 changes to the lowest. Another learned potential relaxed 144 more starts. DFT relaxed 5 of the proposed structures.", "known_errors": ["Against 9 binding energies of H, O and small molecules on Ru, Rh and Ir, derived from measurements, the mean absolute error was 0.33 eV (29% of the mean size) in rev-vdW-DF2, 0.49 (43%) in r²SCAN+rVV10, 0.33 (29%) in optB88-vdW and 0.29 (25%) in RPBE. In rev-vdW-DF2, all of them were too strong. RPBE's error is mostly that of NH₃ and two alkanes, which it binds too weakly or not at all. In rev-vdW-DF2, 7 differences between them of over 0.2 eV (0.61 on average) were 25% off, and 100% had the right sign. So rev-vdW-DF2 missed our pass mark (0.2 eV and 25%, with differences under 50% off and 85% right in sign). Trends between faces are barely tested. No measured case had a halogen, a precursor or a large ligand, or was on Mo or a compound.", "A random 75 early fragments were searched again, about three times as hard and from another seed. In rev-vdW-DF2 that found a state over 0.1 eV lower (3% of a mean formation energy) in 6 of them, by at most 0.8 eV. The larger ones among them had had about 50 to 65 starts on PET-MAD, where later ones have 112."], "adsorption_energy_eV": {"reaction": "SiI3CH3(g) → SiI3CH3*", "rev-vdW-DF2": -0.59, "r²SCAN+rVV10": -0.53, "optB88-vdW": -0.66, "RPBE": 0.37, "range": "1.03 eV, 192% of their mean size (0.13 eV without RPBE)", "signs": "differ, but only by RPBE's"}, "formation_energy_eV": {"reaction": "CH4(g) + SiH4(g) + 3 HI(g) → SiI3CH3* + 4 H2(g)", "rev-vdW-DF2": -2.55, "r²SCAN+rVV10": -2.56, "optB88-vdW": -2.67, "RPBE": -1.21, "range": "1.46 eV, 65% of their mean size (0.12 eV without RPBE)", "signs": "agree"}, "desorption": {"about": "Whole, by detailed balance with an ideal gas, assuming that every collision sticks with no barrier, on 15 sites a nm². It may react sooner. The adsorbate's atoms vibrate harmonically on a rigid slab, with imaginary modes and those under 50 cm⁻¹ raised to that, which understates the entropy of what is loosely bound.", "°C": [200, 300, 400], "rev-vdW-DF2_zero_point_change_on_adsorbing_eV": 0.0, "free_energy_of_adsorption_at_10_Pa_eV": {"rev-vdW-DF2": [0.75, 1.02, 1.29], "r²SCAN+rVV10": [0.82, 1.09, 1.35], "optB88-vdW": [0.68, 0.95, 1.21]}, "log10_rate_constant_per_s": {"rev-vdW-DF2": [11.6, 12.5, 13.1], "r²SCAN+rVV10": [12.3, 13.1, 13.6], "optB88-vdW": [10.9, 11.9, 12.6], "range": [1.4, 1.2, 1.0]}, "unbound_at_this_structure_or_too_weakly_bound_for_a_rate_in": ["RPBE"]}, "in_rev-vdW-DF2": {"bonded": "I to 1 Si and 1 Ti", "bonds_to_the_slab_Å": {"I6–Ti(s)": [3.06], "I6–Si(s)": [3.07]}, "own_bonds_Å": {"C1–H2": 1.1, "C1–H3": 1.1, "C1–H4": 1.1, "C1–Si5": 1.87, "Si5–I6": 2.58, "Si5–I7": 2.46, "Si5–I8": 2.49}, "bader_charge_e": -0.06, "bader_charges_e": {"C1": -0.73, "H2": 0.05, "H3": 0.04, "H4": 0.04, "Si5": 1.77, "I6": -0.32, "I7": -0.47, "I8": -0.43}, "work_function_eV": {"clean": 4.95, "with_it": 4.6}, "d_band_centre_of_the_bonded_atoms_when_clean_eV": 1.01, "largest_move_of_a_slab_atom_Å": 0.19, "wavenumbers_cm-1": "9 13 18 31 34 48 69 89 92 141 155 177 217 325 369 687 760 777 1222 1382 1386 2933 3014 3030", "poses_and_their_eV_above_it_on_the_structures_mesh": [["I to 1 Si and 1 Ti", 0.0], ["no bond to the slab", 0.03]], "structure_Å": "C1 0.00 0.00 3.61; H2 0.48 0.55 4.43; H3 0.35 0.41 2.65; H4 -1.09 0.12 3.68; Si5 0.45 -1.81 3.72; I6 -0.84 -3.28 2.04; I7 -0.07 -2.66 5.98; I8 2.88 -2.04 3.27; Ti(s) -0.33 -2.66 -0.91; Si(s) -2.10 -4.70 -0.38"}, "run_times": ["a search for a fragment's poses with the learned potential PET-MAD (98 atoms): 393 s on 16 vCPUs (AMD EPYC).", "relaxations with a learned potential, and not DFT (98 atoms): 22 s on one shared H100.", "rev-vdW-DF2 relaxation of a slab, 6 runs (90 to 98 atoms): 52 to 227 s each on 16 vCPUs (AMD EPYC, Intel Xeon).", "rev-vdW-DF2 single point on a slab, with a search for lower electronic states, 4 runs (90 to 98 atoms): 22 to 994 s each on 16 vCPUs (AMD EPYC, Intel Xeon).", "r²SCAN+rVV10 single point on a slab, with a search for lower electronic states, 2 runs (90 to 98 atoms): 124 to 458 s each on 16 vCPUs (AMD EPYC, Intel Xeon).", "optB88-vdW single point on a slab, with a search for lower electronic states, 2 runs (90 to 98 atoms): 68 to 81 s each on 16 vCPUs (Intel Xeon).", "RPBE single point on a slab, with a search for lower electronic states, 2 runs (90 to 98 atoms): 38 to 75 s each on 16 vCPUs (AMD EPYC, Intel Xeon).", "rev-vdW-DF2 force constants of an adsorbate by finite differences in the DFT code, 2 runs (98 atoms): 383 to 771 s each on 16 vCPUs (AMD EPYC, Intel Xeon)."]}